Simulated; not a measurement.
{"material": "amorphous Mg₁O₀.₇₃N₀.₁₈ on Si", "family": "amorphous insulators on silicon, germanium and other cubic channels", "design": {"channel": "Si", "host": "Mg", "guest": null, "share": 0.2, "nitrogen": 0.2}, "what": "one periodic stack of amorphous Mg₁O₀.₇₃N₀.₁₈ and Si(001), with two interfaces", "formula": "Mg80N18O69Si88", "method": "A stack is periodic, with two abrupt interfaces on Si(001), and has no native oxide, interlayer, hydrogen or fixed charge. The insulator has just enough extra anions to take the electrons of the faces' cut bonds. The insulator was melted and quenched between the faces by the learned potential PET-MAD, with every mass set to 25 u, under restraints that keep the channel whole, its back bonds free of anions, the anions apart and the film unpolarised. Then r²SCAN relaxed it for up to about eight steps at one k-point, with the channel's inner planes held, and lined up the two sides by the potentials at their atoms. The insulator's edges are medians over 6 cells of the glass alone, which PET-MAD quenched and r²SCAN relaxed. They are from PBE0 with 1/ε∞ of exact exchange, in one snapshot of PET-MAD's zero-point and 300 K vibrations. The channel's edges are HSE06's at r²SCAN's lattice, with the valence edge raised as spin–orbit coupling raises r²SCAN's. The code is our DFT code, but for the channel's lattice and spin–orbit shift and the glass's ε∞, which are VASP's.", "check_against_measurements": {"summary": "This method failed its check, against internal photoemission from one group on 12 channels and photoemission from seven groups on silicon. Between channels, a change in the insulator's conduction edge over the channel's valence edge was 0.68 eV off (root mean square), where 0.5 was allowed and predicting no change gives 0.70. A change of insulator was 0.69 eV off for electrons, against 0.64, and 0.87 for holes, against 0.92. Without silica, both were about twice as far off as predicting no change. Against internal photoemission, the conduction edges of insulators other than silica lay 0.5 eV too low on silicon, on average, and 0.5 eV too high on germanium. Barriers for holes were 0.7 eV too high on average, and Al₂O₃'s and HfO₂'s on silicon 0.9 to 2.3 eV too high. Nine of the alloy channels weren't compared, SiGe among them. The channel's gap, which the barrier for electrons subtracts, is unchecked, as are the density, the permittivity and the bonds.", "properties": {}}, "caveats": ["The potential feels no long-range field, and it sets where the ions near the interface end up, and so the interface's dipole. Melting eight pairs again in r²SCAN moved their mean barriers by up to 0.7 eV, and the standard errors leave that out.", "A stack has a gap if r²SCAN gives it over 0.3 eV at its one k-point. The others are averaged in, and the mean is unsound if they are the majority.", "By our own rule, a cell is partly crystallised if its cations' strongest Bragg peak is over half a perfect crystal's. Glassy ones have 0.15 to 0.4 of it, and some lie between.", "The hybrid's gaps of these glasses can miss those of real films by about 2 eV either way. Silica's is 9.9 eV against a measured 8.9 (Afanas'ev and Stesmans, 2000)."], "against_photoemission": "This very pair wasn't compared. In the check's MgO on Si, the insulator's conduction edge over the channel's valence edge is 0.80 eV below one group's measured value, and the barrier for holes is 0.31 eV above what follows from that group's gap of the insulator. Nitrogen moves the valence edge, and this design may miss by another amount.", "this_stack": {"electron_barrier_ev": 0.824, "hole_barrier_ev": 1.877, "r2scan_gap_at_one_k_point_ev": 1.159}, "mean_of_all_stacks": {"electron_barrier_ev": 0.658, "hole_barrier_ev": 2.044, "percent_with_a_gap": 90.0}, "partly_crystallised": false, "strongest_bragg_peak_of_the_cations": 0.211, "mean_atom_of_the_channel_faces": {"bonds_to_insulator_anions": 2.0, "bonds_to_insulator_cations": 0.062, "bonds_along_the_face": 0.0, "share_with_under_four_bonds": 0.0}, "largest_force_left_ev_angstrom": 0.084, "quench_ps": 14.1, "structure_from_learned_potential": {"lattice_angstrom": [[10.88, 0.0, 0.0], [0.0, 10.88, 0.0], [0.0, 0.0, 32.412]], "sites_fractional": [["Si", 0.0229, 0.0357, 0.4203], ["Si", 0.2422, 0.2257, 0.4145], ["Si", 0.0375, 0.5156, 0.4168], ["Si", 0.2253, 0.7378, 0.419], ["Si", 0.51, 0.0173, 0.4256], ["Si", 0.7267, 0.2255, 0.4242], ["Si", 0.5297, 0.5275, 0.4191], ["Si", 0.7508, 0.7295, 0.4234], ["Si", 0.1353, 0.3723, 0.3744], ["Si", 0.3849, 0.1183, 0.3758], ["Si", 0.1181, 0.88, 0.3784], ["Si", 0.3801, 0.6339, 0.3796], ["Si", 0.628, 0.3731, 0.3799], ["Si", 0.8731, 0.1309, 0.3788], ["Si", 0.6309, 0.8762, 0.3837], ["Si", 0.8824, 0.6209, 0.3787], ["Si", 0.9983, 0.2525, 0.3354], ["Si", 0.2506, 0.9984, 0.3359], ["Si", 0.9991, 0.7512, 0.3359], ["Si", 0.2581, 0.5049, 0.3356], ["Si", 0.5021, 0.2531, 0.3358], ["Si", 0.7516, 0.9988, 0.3378], ["Si", 0.5057, 0.7573, 0.3375], ["Si", 0.7525, 0.4979, 0.3368], ["Si", 0.125, 0.125, 0.2937], ["Si", 0.375, 0.375, 0.2937], ["Si", 0.125, 0.625, 0.2937], ["Si", 0.375, 0.875, 0.2937], ["Si", 0.625, 0.125, 0.2937], ["Si", 0.875, 0.375, 0.2937], ["Si", 0.625, 0.625, 0.2937], ["Si", 0.875, 0.875, 0.2937], ["Si", 0.0, 0.0, 0.2517], ["Si", 0.25, 0.25, 0.2517], ["Si", 0.0, 0.5, 0.2517], ["Si", 0.25, 0.75, 0.2517], ["Si", 0.5, 0.0, 0.2517], ["Si", 0.75, 0.25, 0.2517], ["Si", 0.5, 0.5, 0.2517], ["Si", 0.75, 0.75, 0.2517], ["Si", 0.125, 0.375, 0.2098], ["Si", 0.375, 0.125, 0.2098], ["Si", 0.125, 0.875, 0.2098], ["Si", 0.375, 0.625, 0.2098], ["Si", 0.625, 0.375, 0.2098], ["Si", 0.875, 0.125, 0.2098], ["Si", 0.625, 0.875, 0.2098], ["Si", 0.875, 0.625, 0.2098], ["Si", 0.0, 0.25, 0.1678], ["Si", 0.25, 0.0, 0.1678], ["Si", 0.0, 0.75, 0.1678], ["Si", 0.25, 0.5, 0.1678], ["Si", 0.5, 0.25, 0.1678], ["Si", 0.75, 0.0, 0.1678], ["Si", 0.5, 0.75, 0.1678], ["Si", 0.75, 0.5, 0.1678], ["Si", 0.125, 0.125, 0.1259], ["Si", 0.375, 0.375, 0.1259], ["Si", 0.125, 0.625, 0.1259], ["Si", 0.375, 0.875, 0.1259], ["Si", 0.625, 0.125, 0.1259], ["Si", 0.875, 0.375, 0.1259], ["Si", 0.625, 0.625, 0.1259], ["Si", 0.875, 0.875, 0.1259], ["Si", 0.9972, 0.0021, 0.0817], ["Si", 0.2491, 0.2492, 0.0829], ["Si", 0.005, 0.4984, 0.0831], ["Si", 0.2465, 0.7546, 0.0855], ["Si", 0.5019, 0.9981, 0.0849], ["Si", 0.7497, 0.2528, 0.0824], ["Si", 0.5, 0.5011, 0.0835], ["Si", 0.7481, 0.753, 0.0824], ["Si", 0.1408, 0.3842, 0.0391], ["Si", 0.3714, 0.1138, 0.0435], ["Si", 0.1192, 0.8681, 0.0409], ["Si", 0.3803, 0.6392, 0.0453], ["Si", 0.6182, 0.3761, 0.0396], ["Si", 0.8829, 0.1376, 0.0385], ["Si", 0.6332, 0.8918, 0.0398], ["Si", 0.8767, 0.6255, 0.0425], ["Si", 0.998, 0.2831, 0.9952], ["Si", 0.264, 0.9706, 0.0003], ["Si", 0.0211, 0.7192, 0.9978], ["Si", 0.2441, 0.5479, 0.9997], ["Si", 0.503, 0.2271, 0.0017], ["Si", 0.7343, 0.0449, 0.9952], ["Si", 0.4831, 0.7813, 0.0032], ["Si", 0.7712, 0.4824, 0.0015], ["Mg", 0.6744, 0.2145, 0.52], ["O", 0.5153, 0.5163, 0.6755], ["Mg", 0.8547, 0.2305, 0.8351], ["Mg", 0.057, 0.677, 0.7882], ["O", 0.7063, 0.5331, 0.74], ["N", 0.9741, 0.5316, 0.8974], ["Mg", 0.4457, 0.3205, 0.5785], ["Mg", 0.8751, 0.3277, 0.726], ["Mg", 0.3063, 0.9179, 0.5748], ["Mg", 0.6467, 0.8985, 0.5363], ["Mg", 0.0747, 0.689, 0.8776], ["Mg", 0.8103, 0.6679, 0.8363], ["Mg", 0.6371, 0.1503, 0.8011], ["Mg", 0.46, 0.3626, 0.7836], ["Mg", 0.2028, 0.9629, 0.8978], ["O", 0.4963, 0.2629, 0.6319], ["O", 0.9659, 0.775, 0.8382], ["Mg", 0.6358, 0.4018, 0.7065], ["Mg", 0.1371, 0.3391, 0.4824], ["Mg", 0.8578, 0.7301, 0.6153], ["O", 0.7873, 0.0578, 0.8344], ["O", 0.9647, 0.9989, 0.4659], ["Mg", 0.7674, 0.4516, 0.7902], ["O", 0.6166, 0.1393, 0.9858], ["O", 0.2484, 0.7947, 0.466], ["Mg", 0.341, 0.1556, 0.6387], ["O", 0.2716, 0.2646, 0.5885], ["O", 0.4582, 0.7149, 0.8719], ["Mg", 0.5976, 0.8245, 0.8556], ["Mg", 0.8593, 0.9041, 0.4998], ["O", 0.2232, 0.7871, 0.8915], ["Mg", 0.5861, 0.1335, 0.7041], ["Mg", 0.3833, 0.9348, 0.7677], ["Mg", 0.7309, 0.0848, 0.8953], ["O", 0.0241, 0.2829, 0.84], ["Mg", 0.6155, 0.8571, 0.6924], ["O", 0.4918, 0.9627, 0.5641], ["O", 0.2076, 0.0276, 0.9576], ["Mg", 0.4272, 0.0822, 0.5217], ["N", 0.1118, 0.6051, 0.9813], ["N", 0.8188, 0.8255, 0.5584], ["Mg", 0.1232, 0.458, 0.9293], ["O", 0.7668, 0.0517, 0.5235], ["Mg", 0.818, 0.0967, 0.675], ["O", 0.1618, 0.5896, 0.8321], ["Mg", 0.4051, 0.8124, 0.499], ["Mg", 0.6433, 0.904, 0.7727], ["Mg", 0.3354, 0.6863, 0.7461], ["Mg", 0.0664, 0.9597, 0.6296], ["Mg", 0.1818, 0.655, 0.5064], ["O", 0.72, 0.0531, 0.6238], ["O", 0.4781, 0.0256, 0.6705], ["Mg", 0.075, 0.4483, 0.5539], ["Mg", 0.8358, 0.9996, 0.5803], ["Mg", 0.5862, 0.6504, 0.7655], ["Mg", 0.3938, 0.6473, 0.6547], ["O", 0.4941, 0.2467, 0.5255], ["O", 0.2921, 0.3021, 0.4547], ["Mg", 0.1275, 0.9189, 0.7595], ["O", 0.1823, 0.5667, 0.7413], ["Mg", 0.6936, 0.4738, 0.5733], ["Mg", 0.2406, 0.9937, 0.4719], ["Mg", 0.875, 0.3834, 0.9228], ["O", 0.582, 0.9734, 0.8909], ["O", 0.3226, 0.5477, 0.9551], ["O", 0.5169, 0.0024, 0.8039], ["N", 0.7658, 0.2872, 0.6752], ["O", 0.2546, 0.5461, 0.6196], ["O", 0.6173, 0.1234, 0.4341], ["Mg", 0.3148, 0.2687, 0.8495], ["Mg", 0.8653, 0.619, 0.7287], ["Mg", 0.5592, 0.9606, 0.6206], ["Mg", 0.3959, 0.4103, 0.9284], ["N", 0.4324, 0.5572, 0.7887], ["Mg", 0.8821, 0.4385, 0.6474], ["N", 0.0531, 0.2715, 0.9467], ["Mg", 0.4966, 0.7327, 0.5761], ["O", 0.994, 0.0868, 0.5878], ["Mg", 0.9458, 0.9535, 0.8383], ["Mg", 0.1168, 0.1348, 0.6996], ["Mg", 0.847, 0.4237, 0.4849], ["N", 0.0273, 0.7737, 0.6402], ["O", 0.2457, 0.9983, 0.6261], ["Mg", 0.3217, 0.2066, 0.7364], ["N", 0.4347, 0.9788, 0.4688], ["O", 0.8713, 0.3737, 0.9869], ["O", 0.6784, 0.7601, 0.8062], ["O", 0.2515, 0.0354, 0.5308], ["Mg", 0.8597, 0.09, 0.764], ["Mg", 0.138, 0.6903, 0.5967], ["N", 0.2737, 0.3032, 0.7896], ["O", 0.2969, 0.1076, 0.8797], ["Mg", 0.602, 0.5905, 0.5001], ["O", 0.96, 0.4838, 0.7001], ["Mg", 0.5172, 0.5662, 0.8441], ["O", 0.2512, 0.348, 0.9], ["O", 0.5598, 0.7498, 0.5193], ["Mg", 0.3594, 0.7207, 0.9254], ["O", 0.0116, 0.771, 0.7371], ["Mg", 0.9584, 0.956, 0.941], ["O", 0.9824, 0.024, 0.6804], ["O", 0.5345, 0.7367, 0.9574], ["Mg", 0.8631, 0.6536, 0.9268], ["O", 0.7238, 0.7345, 0.8966], ["Mg", 0.657, 0.8677, 0.9337], ["N", 0.7838, 0.996, 0.9492], ["O", 0.7611, 0.5328, 0.5203], ["Mg", 0.255, 0.4908, 0.7912], ["Mg", 0.185, 0.3745, 0.6291], ["N", 0.5374, 0.7714, 0.6356], ["O", 0.7746, 0.5612, 0.6187], ["O", 0.2897, 0.7472, 0.6902], ["O", 0.5099, 0.8064, 0.7411], ["O", 0.6899, 0.5106, 0.8391], ["N", 0.141, 0.1262, 0.4378], ["O", 0.7739, 0.2661, 0.8895], ["O", 0.5149, 0.2489, 0.8372], ["O", 0.7727, 0.7435, 0.6865], ["Mg", 0.1523, 0.1505, 0.5627], ["O", 0.643, 0.624, 0.4354], ["Mg", 0.6337, 0.3598, 0.8686], ["O", 0.4989, 0.282, 0.7281], ["O", 0.7451, 0.2964, 0.5718], ["Mg", 0.0647, 0.1961, 0.89], ["Mg", 0.0175, 0.4678, 0.8397], ["O", 0.5065, 0.4974, 0.5618], ["N", 0.7212, 0.0108, 0.7265], ["Mg", 0.9194, 0.8529, 0.6925], ["Mg", 0.3969, 0.3743, 0.4949], ["O", 0.364, 0.863, 0.9836], ["O", 0.2358, 0.4648, 0.5199], ["O", 0.4172, 0.2664, 0.9625], ["O", 0.0394, 0.6228, 0.5439], ["Mg", 0.4646, 0.0675, 0.8588], ["N", 0.782, 0.2665, 0.4702], ["Mg", 0.1191, 0.6847, 0.6933], ["Mg", 0.6504, 0.6312, 0.6569], ["O", 0.0309, 0.2499, 0.7368], ["O", 0.9601, 0.7826, 0.956], ["O", 0.744, 0.5368, 0.9549], ["O", 0.0297, 0.0175, 0.8898], ["O", 0.5255, 0.4716, 0.8975], ["Mg", 0.6112, 0.6088, 0.9216], ["Mg", 0.4154, 0.3682, 0.6759], ["O", 0.1345, 0.6227, 0.435], ["Mg", 0.8696, 0.673, 0.5281], ["O", 0.0045, 0.4494, 0.4607], ["Mg", 0.9129, 0.1539, 0.4939], ["O", 0.2591, 0.8103, 0.7871], ["Mg", 0.3234, 0.9248, 0.6798], ["Mg", 0.2616, 0.1976, 0.9389], ["Mg", 0.3007, 0.72, 0.8379], ["O", 0.0266, 0.2741, 0.527], ["Mg", 0.6723, 0.2327, 0.6237], ["O", 0.4863, 0.4951, 0.4658], ["Mg", 0.3327, 0.5502, 0.5648], ["N", 0.7761, 0.2683, 0.7797], ["O", 0.0136, 0.3875, 0.6072], ["Mg", 0.1046, 0.2044, 0.7901], ["N", 0.3034, 0.736, 0.554], ["O", 0.0177, 0.0353, 0.7896], ["Mg", 0.1229, 0.4042, 0.719], ["N", 0.2443, 0.2877, 0.6815], ["N", 0.2563, 0.0295, 0.7303], ["O", 0.8177, 0.76, 0.4673], ["Mg", 0.923, 0.2542, 0.5809], ["O", 0.9167, 0.5556, 0.794]]}, "structure_after_r2scan": {"lattice_angstrom": [[10.88, 0.0, 0.0], [0.0, 10.88, 0.0], [0.0, 0.0, 32.412]], "sites_fractional": [["Si", 0.0181, 0.0319, 0.4195], ["Si", 0.2393, 0.2237, 0.4148], ["Si", 0.0318, 0.5127, 0.4162], ["Si", 0.22, 0.734, 0.4187], ["Si", 0.5069, 0.0122, 0.4248], ["Si", 0.7198, 0.2218, 0.4233], ["Si", 0.5258, 0.525, 0.4189], ["Si", 0.7475, 0.7237, 0.4233], ["Si", 0.1332, 0.3704, 0.3746], ["Si", 0.3821, 0.1163, 0.3761], ["Si", 0.115, 0.8774, 0.3781], ["Si", 0.3777, 0.6331, 0.3798], ["Si", 0.6231, 0.3707, 0.3796], ["Si", 0.8688, 0.1292, 0.3786], ["Si", 0.6292, 0.8721, 0.3841], ["Si", 0.879, 0.6186, 0.3781], ["Si", 0.9965, 0.2505, 0.3354], ["Si", 0.2487, 0.997, 0.3357], ["Si", 0.9973, 0.7486, 0.3354], ["Si", 0.2561, 0.5035, 0.3356], ["Si", 0.4991, 0.2501, 0.3354], ["Si", 0.749, 0.9962, 0.3375], ["Si", 0.5043, 0.7554, 0.3373], ["Si", 0.7493, 0.4955, 0.3363], ["Si", 0.125, 0.125, 0.2937], ["Si", 0.375, 0.375, 0.2937], ["Si", 0.125, 0.625, 0.2937], ["Si", 0.375, 0.875, 0.2937], ["Si", 0.625, 0.125, 0.2937], ["Si", 0.875, 0.375, 0.2937], ["Si", 0.625, 0.625, 0.2937], ["Si", 0.875, 0.875, 0.2937], ["Si", 0.0, 0.0, 0.2517], ["Si", 0.25, 0.25, 0.2517], ["Si", 0.0, 0.5, 0.2517], ["Si", 0.25, 0.75, 0.2517], ["Si", 0.5, 0.0, 0.2517], ["Si", 0.75, 0.25, 0.2517], ["Si", 0.5, 0.5, 0.2517], ["Si", 0.75, 0.75, 0.2517], ["Si", 0.125, 0.375, 0.2098], ["Si", 0.375, 0.125, 0.2098], ["Si", 0.125, 0.875, 0.2098], ["Si", 0.375, 0.625, 0.2098], ["Si", 0.625, 0.375, 0.2098], ["Si", 0.875, 0.125, 0.2098], ["Si", 0.625, 0.875, 0.2098], ["Si", 0.875, 0.625, 0.2098], ["Si", 0.0, 0.25, 0.1678], ["Si", 0.25, 0.0, 0.1678], ["Si", 0.0, 0.75, 0.1678], ["Si", 0.25, 0.5, 0.1678], ["Si", 0.5, 0.25, 0.1678], ["Si", 0.75, 0.0, 0.1678], ["Si", 0.5, 0.75, 0.1678], ["Si", 0.75, 0.5, 0.1678], ["Si", 0.125, 0.125, 0.1259], ["Si", 0.375, 0.375, 0.1259], ["Si", 0.125, 0.625, 0.1259], ["Si", 0.375, 0.875, 0.1259], ["Si", 0.625, 0.125, 0.1259], ["Si", 0.875, 0.375, 0.1259], ["Si", 0.625, 0.625, 0.1259], ["Si", 0.875, 0.875, 0.1259], ["Si", 0.9972, 0.0017, 0.0823], ["Si", 0.2485, 0.2494, 0.083], ["Si", 0.0047, 0.4983, 0.0832], ["Si", 0.2466, 0.7537, 0.0853], ["Si", 0.5012, 0.9977, 0.0848], ["Si", 0.7496, 0.2522, 0.0825], ["Si", 0.5005, 0.5002, 0.0839], ["Si", 0.7477, 0.7522, 0.0825], ["Si", 0.1382, 0.3819, 0.0386], ["Si", 0.3689, 0.1128, 0.0436], ["Si", 0.1165, 0.8671, 0.0412], ["Si", 0.3794, 0.6353, 0.0453], ["Si", 0.616, 0.3738, 0.0396], ["Si", 0.8812, 0.1344, 0.0387], ["Si", 0.6319, 0.8894, 0.0396], ["Si", 0.8746, 0.6241, 0.0425], ["Si", 0.9952, 0.2784, 0.9955], ["Si", 0.2615, 0.9682, 0.0008], ["Si", 0.0177, 0.7187, 0.9981], ["Si", 0.2414, 0.5454, 0.9999], ["Si", 0.5018, 0.2236, 0.0018], ["Si", 0.7318, 0.0419, 0.9955], ["Si", 0.4802, 0.7785, 0.0037], ["Si", 0.7702, 0.4785, 0.0021], ["Mg", 0.6686, 0.2094, 0.5191], ["O", 0.5089, 0.5112, 0.6747], ["Mg", 0.8491, 0.2233, 0.8354], ["Mg", 0.0522, 0.6692, 0.7878], ["O", 0.6999, 0.5252, 0.7403], ["N", 0.9712, 0.5261, 0.8978], ["Mg", 0.4368, 0.3094, 0.5773], ["Mg", 0.8678, 0.32, 0.7259], ["Mg", 0.2908, 0.9149, 0.5735], ["Mg", 0.6422, 0.8906, 0.534], ["Mg", 0.0708, 0.683, 0.8774], ["Mg", 0.8058, 0.6607, 0.8361], ["Mg", 0.6315, 0.1435, 0.8015], ["Mg", 0.4538, 0.3559, 0.7831], ["Mg", 0.1975, 0.9559, 0.8983], ["O", 0.4894, 0.2575, 0.6309], ["O", 0.9615, 0.7679, 0.838], ["Mg", 0.6292, 0.3969, 0.7056], ["Mg", 0.1294, 0.3396, 0.4818], ["Mg", 0.8555, 0.7208, 0.6126], ["O", 0.7815, 0.0507, 0.8349], ["O", 0.9608, 0.9968, 0.4654], ["Mg", 0.7624, 0.4443, 0.7903], ["O", 0.6159, 0.1376, 0.9854], ["O", 0.2409, 0.7898, 0.466], ["Mg", 0.3323, 0.1491, 0.6385], ["O", 0.2641, 0.255, 0.5878], ["O", 0.454, 0.709, 0.8717], ["Mg", 0.5948, 0.8176, 0.8564], ["Mg", 0.8593, 0.9006, 0.4999], ["O", 0.2195, 0.7805, 0.8914], ["Mg", 0.5779, 0.1273, 0.7043], ["Mg", 0.3761, 0.9278, 0.7673], ["Mg", 0.7259, 0.0796, 0.8958], ["O", 0.0185, 0.2763, 0.8402], ["Mg", 0.61, 0.8493, 0.6924], ["O", 0.4836, 0.9512, 0.564], ["O", 0.2046, 0.0226, 0.9577], ["Mg", 0.421, 0.0728, 0.5207], ["N", 0.1105, 0.606, 0.9828], ["N", 0.8123, 0.8198, 0.5579], ["Mg", 0.1208, 0.4519, 0.9295], ["O", 0.7617, 0.047, 0.5227], ["Mg", 0.8097, 0.0894, 0.6751], ["O", 0.1575, 0.5827, 0.8319], ["Mg", 0.3982, 0.8064, 0.4973], ["Mg", 0.6351, 0.8969, 0.7728], ["Mg", 0.3292, 0.6788, 0.7459], ["Mg", 0.0585, 0.9534, 0.6292], ["Mg", 0.172, 0.6522, 0.5068], ["O", 0.7128, 0.0462, 0.6238], ["O", 0.4683, 0.0239, 0.67], ["Mg", 0.0629, 0.4447, 0.5527], ["Mg", 0.8276, 0.9939, 0.5799], ["Mg", 0.5802, 0.643, 0.7653], ["Mg", 0.3879, 0.6429, 0.6541], ["O", 0.4884, 0.2353, 0.525], ["O", 0.2862, 0.2954, 0.4564], ["Mg", 0.1197, 0.9119, 0.7594], ["O", 0.1758, 0.5589, 0.7412], ["Mg", 0.6871, 0.4638, 0.5722], ["Mg", 0.2353, 0.9894, 0.4699], ["Mg", 0.8729, 0.3772, 0.923], ["O", 0.5775, 0.9673, 0.8912], ["O", 0.3167, 0.5422, 0.9546], ["O", 0.5096, 0.9972, 0.8034], ["N", 0.758, 0.2803, 0.6751], ["O", 0.2503, 0.5391, 0.6188], ["O", 0.6124, 0.119, 0.4341], ["Mg", 0.3104, 0.2623, 0.8495], ["Mg", 0.8586, 0.6117, 0.7284], ["Mg", 0.5514, 0.9576, 0.621], ["Mg", 0.3927, 0.4051, 0.9284], ["N", 0.427, 0.55, 0.7887], ["Mg", 0.8746, 0.4309, 0.6469], ["N", 0.0498, 0.2659, 0.9467], ["Mg", 0.4809, 0.7496, 0.576], ["O", 0.9874, 0.0797, 0.5872], ["Mg", 0.9405, 0.9464, 0.8389], ["Mg", 0.109, 0.1273, 0.6996], ["Mg", 0.8237, 0.4334, 0.4765], ["N", 0.0215, 0.766, 0.6398], ["O", 0.2378, 0.9906, 0.6259], ["Mg", 0.314, 0.2003, 0.7358], ["N", 0.4305, 0.9717, 0.4678], ["O", 0.87, 0.3704, 0.9871], ["O", 0.6724, 0.7529, 0.8062], ["O", 0.2436, 0.0301, 0.5292], ["Mg", 0.8519, 0.0824, 0.7644], ["Mg", 0.133, 0.6832, 0.5965], ["N", 0.268, 0.2954, 0.7894], ["O", 0.2908, 0.1005, 0.8793], ["Mg", 0.5849, 0.5791, 0.5036], ["O", 0.9524, 0.4767, 0.6995], ["Mg", 0.5135, 0.5604, 0.8441], ["O", 0.2485, 0.3421, 0.8999], ["O", 0.55, 0.743, 0.5194], ["Mg", 0.356, 0.7146, 0.9253], ["O", 0.0052, 0.7631, 0.7367], ["Mg", 0.9563, 0.9548, 0.9426], ["O", 0.9742, 0.0166, 0.6798], ["O", 0.5298, 0.7313, 0.9578], ["Mg", 0.8604, 0.649, 0.9273], ["O", 0.7199, 0.729, 0.8969], ["Mg", 0.6539, 0.8628, 0.9346], ["N", 0.7806, 0.9925, 0.9494], ["O", 0.7504, 0.5267, 0.5195], ["Mg", 0.2495, 0.4833, 0.791], ["Mg", 0.1787, 0.3675, 0.6278], ["N", 0.5294, 0.7686, 0.6357], ["O", 0.7673, 0.5535, 0.6176], ["O", 0.2832, 0.7403, 0.69], ["O", 0.5028, 0.7994, 0.7411], ["O", 0.686, 0.504, 0.839], ["N", 0.1363, 0.1226, 0.4359], ["O", 0.7699, 0.2606, 0.8899], ["O", 0.5101, 0.2423, 0.8379], ["O", 0.7651, 0.7354, 0.6868], ["Mg", 0.1437, 0.1468, 0.5601], ["O", 0.6436, 0.6146, 0.4359], ["Mg", 0.6295, 0.3541, 0.8691], ["O", 0.4916, 0.2773, 0.7272], ["O", 0.739, 0.2879, 0.5717], ["Mg", 0.0615, 0.1895, 0.89], ["Mg", 0.0131, 0.4615, 0.8401], ["O", 0.4973, 0.4801, 0.5568], ["N", 0.7121, 0.0046, 0.7267], ["Mg", 0.9143, 0.843, 0.6912], ["Mg", 0.393, 0.3689, 0.4957], ["O", 0.3624, 0.8617, 0.9844], ["O", 0.2254, 0.4633, 0.5198], ["O", 0.4157, 0.2609, 0.9623], ["O", 0.0289, 0.6197, 0.5442], ["Mg", 0.4592, 0.0607, 0.8589], ["N", 0.774, 0.2654, 0.4695], ["Mg", 0.113, 0.6776, 0.6929], ["Mg", 0.6435, 0.6274, 0.6549], ["O", 0.0243, 0.243, 0.7367], ["O", 0.9571, 0.7795, 0.9557], ["O", 0.7409, 0.5333, 0.9557], ["O", 0.0248, 0.0113, 0.8901], ["O", 0.5224, 0.467, 0.8977], ["Mg", 0.608, 0.6034, 0.9224], ["Mg", 0.4086, 0.3624, 0.6748], ["O", 0.1288, 0.6191, 0.4344], ["Mg", 0.8586, 0.6673, 0.5262], ["O", 0.9934, 0.4487, 0.4603], ["Mg", 0.9066, 0.1542, 0.492], ["O", 0.252, 0.8026, 0.7869], ["Mg", 0.3166, 0.9185, 0.6795], ["Mg", 0.2579, 0.1928, 0.9393], ["Mg", 0.2963, 0.7134, 0.8377], ["O", 0.0235, 0.2663, 0.5264], ["Mg", 0.6653, 0.2257, 0.6235], ["O", 0.4774, 0.4904, 0.465], ["Mg", 0.3283, 0.5466, 0.5638], ["N", 0.7706, 0.2607, 0.7799], ["O", 0.0063, 0.381, 0.6064], ["Mg", 0.0981, 0.1982, 0.7901], ["N", 0.2938, 0.7327, 0.5542], ["O", 0.0107, 0.0283, 0.7897], ["Mg", 0.1151, 0.3974, 0.7182], ["N", 0.2369, 0.2811, 0.6808], ["N", 0.2481, 0.0227, 0.7302], ["O", 0.814, 0.7561, 0.4674], ["Mg", 0.9167, 0.2474, 0.5798], ["O", 0.9121, 0.5478, 0.7939]]}, "definitions": "The barrier for holes is the channel's valence edge less the insulator's, and that for electrons is the insulator's conduction edge less the channel's. By our own rule, the glass's valence edge passes over one filled level for every 20 anions, which in oxides usually puts it 0.2 to 0.7 eV under the highest, and with nitrogen can put it further. Its conduction edge passes over up to as many empty levels that are spread over fewer than ten atoms.", "run_times": ["r²SCAN and HSE06 on the channel's crystal in our DFT code (8 atoms): 26 s on 16 vCPUs (Intel Xeon).", "melt, quench and vibrations of the glass with PET-MAD, 6 runs (136 atoms): 2,658 to 3,147 s each on 4 vCPUs (AMD EPYC).", "r²SCAN relaxation of the glass in our DFT code, 6 runs (136 atoms): 67 to 724 s each on 16 vCPUs (AMD EPYC, Intel Xeon).", "levels of the glass in our DFT code, once with HSE06 and twice with dielectric-dependent PBE0, 6 runs (136 atoms): 313 to 885 s each on 16 vCPUs (AMD EPYC, Intel Xeon).", "melt and quench of the insulator on the channel with PET-MAD, 10 runs (255 atoms): 695 to 2,372 s each on 16 vCPUs (AMD EPYC, Intel Xeon).", "r²SCAN relaxation of the stack in our DFT code, 10 runs (255 atoms): 102 to 274 s each on 16 vCPUs (AMD EPYC, Intel Xeon)."]}